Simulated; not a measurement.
{"formula": "VSb(PO4)2", "space_group": "P2_1/m", "property": "phonon spectrum", "method": {"name": "harmonic phonons by finite displacements in r²SCAN+U", "program": "The DFT code for the forces and phonopy 4.13 for the interpolation, with our own scripts for the force constants and sums", "known_error": "In our tests of r²SCAN on magnetic insulators, mostly with a U, the highest optical frequency at Γ, without any longitudinal shift, was typically 1% from the measured one and at worst 35% (17 crystals), and the entropy, which lacks the spins' part, up to 22% too low (4)."}, "notes": ["The force constants are from frozen waves at 8 distinct wavevectors, on a superlattice that is at least 9 Å across.", "The LO–TO splitting is from Born charges and ε∞ found by perturbation theory with PBEsol+U, on the crystal as relaxed in PBEsol+U, with a U of 2.4 eV on V, so the longitudinal modes and the highest frequency are less sure than the rest.", "The optical frequencies at Γ are without the shift of the longitudinal modes.", "The sums over the modes are given whether or not the crystal survives to each temperature, and leave out anharmonicity, thermal expansion and the spins' part.", "An instability between the calculated wavevectors could be missed, as could a weak one to a uniform strain.", "The Debye temperature is that of a Debye spectrum with the same mean frequency, and can lie far from the usual one, which rests on the sound waves.", "The dispersion's lines are in the reciprocal axes of the conventional cell, and run from Γ up to the wave that doubles the primitive cell. A point with * is interpolated, which is least sure for the lowest branches, and can make a real mode imaginary. At ζ = 0 the longitudinal modes have their shift for that direction. On a superlattice under 10 Å across, a low mode with * can be off by half or more, as one was in our test of HfVGe. Here the interpolation may well make the lowest modes too soft.", "Wavevectors q are in the reciprocal axes of the conventional cell.", "The values leave out spin–orbit coupling.", "The remaining notes are on the crystal's structure and ground state.", "In our tests on oxides, the gap in r²SCAN with a U missed measured ones by 0.5 eV on average, and was about as often too wide as too narrow.", "r²SCAN+U can choose the wrong magnetic order, or give one to a crystal that really has none."], "caution": "Some of these results are doubtful; see the notes after them.", "structure": {"cell": {"a": 4.904, "b": 5.867, "c": 11.098, "beta": 102.43}, "sites": [["V", "2e", 0.0508, 0.25, 0.3063], ["Sb", "2e", 0.4999, 0.25, 0.7821], ["P", "2e", 0.5435, 0.25, 0.1244], ["P", "2e", 0.8989, 0.25, 0.5759], ["O", "2e", 0.2198, 0.25, 0.6199], ["O", "2e", 0.2688, 0.25, 0.1653], ["O", "2e", 0.5213, 0.25, 0.9886], ["O", "2e", 0.8221, 0.25, 0.4373], ["O", "4f", 0.2217, 0.5394, 0.3672], ["O", "4f", 0.2643, 0.5489, 0.8085]], "relaxed_in": "r²SCAN+U (U = 1 eV on V)", "starting_structure": "a calculated one from the Materials Project"}, "values": {"has_imaginary_modes": false, "highest_frequency_cm-1": 1295, "optical_frequencies_at_gamma_cm-1": [51, 80, 106, 119, 121, 142, 143, 153, 158, 165, 176, 184, 190, 195, 196, 198, 219, 224, 232, 239, 239, 242, 261, 262, 285, 319, 323, 327, 338, 358, 358, 359, 361, 378, 382, 450, 452, 460, 468, 486, 508, 514, 525, 526, 542, 545, 555, 556, 571, 630, 633, 663, 668, 851, 854, 897, 900, 906, 908, 958, 959, 990, 996, 1073, 1082, 1124, 1150, 1186, 1274], "highest_longitudinal_frequency_at_gamma_cm-1": 1293, "frequencies_at_zone_boundary_cm-1": {"q = (0, 0, 1/2)": [29, 44, 49, 55, 88, 97, 109, 122, 143, 147, 151, 162, 168, 168, 188, 192, 193, 198, 202, 215, 223, 232, 240, 240, 242, 252, 278, 285, 320, 323, 337, 337, 358, 362, 372, 376, 383, 398, 450, 451, 457, 472, 487, 512, 514, 524, 529, 545, 548, 555, 557, 570, 631, 631, 667, 672, 851, 854, 897, 906, 906, 908, 959, 960, 997, 997, 1074, 1081, 1127, 1185, 1249, 1295], "q = (1/2, 0, 1/2)": [50, 64, 70, 90, 98, 98, 107, 111, 117, 143, 150, 154, 179, 188, 198, 200, 203, 211, 216, 217, 223, 226, 234, 235, 237, 250, 271, 283, 312, 316, 321, 325, 354, 354, 356, 356, 382, 392, 449, 452, 480, 482, 497, 503, 516, 528, 529, 532, 545, 548, 560, 561, 657, 658, 667, 667, 852, 854, 899, 900, 904, 907, 952, 962, 1021, 1027, 1093, 1102, 1130, 1172, 1190, 1207], "q = (0, 1/2, 0)": [56, 56, 84, 84, 100, 100, 124, 124, 145, 145, 164, 164, 170, 170, 183, 183, 209, 209, 212, 212, 232, 232, 238, 238, 269, 269, 300, 300, 313, 313, 331, 331, 347, 347, 353, 353, 410, 410, 460, 460, 478, 478, 484, 484, 519, 519, 533, 533, 563, 563, 568, 568, 637, 637, 655, 655, 874, 874, 906, 906, 936, 936, 990, 990, 994, 994, 1078, 1078, 1138, 1138, 1205, 1205], "q = (0, 1/2, 1/2)": [66, 66, 85, 85, 101, 101, 121, 121, 144, 144, 151, 151, 176, 176, 188, 188, 210, 210, 220, 220, 228, 228, 233, 233, 263, 263, 306, 306, 308, 308, 332, 332, 351, 351, 354, 354, 411, 411, 459, 459, 475, 475, 486, 486, 523, 523, 533, 533, 564, 564, 565, 565, 637, 637, 655, 655, 873, 873, 906, 906, 939, 939, 977, 977, 997, 997, 1075, 1075, 1154, 1154, 1200, 1200], "q = (1/2, 1/2, 1/2)": [70, 70, 96, 96, 105, 105, 119, 119, 147, 147, 164, 164, 191, 191, 193, 193, 214, 214, 217, 217, 220, 220, 223, 223, 268, 268, 280, 280, 305, 305, 322, 322, 346, 346, 353, 353, 413, 413, 456, 456, 483, 483, 490, 490, 522, 522, 524, 524, 551, 551, 574, 574, 640, 640, 661, 661, 860, 860, 900, 900, 942, 942, 960, 960, 1018, 1018, 1098, 1098, 1149, 1149, 1193, 1193], "q = (1/2, 1/2, 0)": [77, 77, 96, 96, 107, 107, 121, 121, 144, 144, 176, 176, 188, 188, 194, 194, 202, 202, 213, 213, 219, 219, 228, 228, 267, 267, 275, 275, 305, 305, 326, 326, 341, 341, 362, 362, 411, 411, 457, 457, 486, 486, 487, 487, 519, 519, 529, 529, 550, 550, 572, 572, 640, 640, 661, 661, 860, 860, 901, 901, 940, 940, 961, 961, 1019, 1019, 1099, 1099, 1148, 1148, 1193, 1193], "q = (1/2, 0, 0)": [78, 79, 80, 87, 98, 99, 113, 115, 121, 137, 142, 154, 177, 183, 185, 201, 209, 209, 215, 218, 219, 226, 232, 238, 241, 241, 255, 294, 303, 320, 323, 324, 346, 360, 366, 367, 377, 394, 448, 452, 471, 487, 491, 509, 518, 526, 529, 535, 547, 548, 557, 561, 655, 657, 667, 669, 852, 854, 899, 902, 904, 905, 952, 961, 1012, 1042, 1086, 1111, 1133, 1163, 1194, 1204]}, "dispersion_cm-1": {"(ζ, 0, 0)": {"ζ = 0": [0, 0, 0, 51, 80, 106, 119, 130, 141, 143, 153, 159, 165, 183, 184, 190, 195, 196, 198, 219, 224, 232, 239, 239, 242, 261, 267, 288, 319, 323, 338, 340, 358, 359, 361, 372, 378, 382, 450, 451, 460, 476, 486, 513, 514, 525, 526, 542, 545, 555, 556, 571, 633, 661, 667, 668, 851, 854, 897, 906, 906, 908, 959, 959, 996, 1034, 1073, 1116, 1124, 1150, 1186, 1275], "ζ = 1/4*": [29, 46, 58, 82, 85, 110, 117, 120, 132, 144, 151, 158, 162, 184, 187, 193, 199, 200, 209, 217, 230, 230, 235, 237, 241, 247, 260, 287, 322, 323, 329, 337, 351, 352, 368, 370, 372, 388, 449, 452, 466, 483, 490, 512, 515, 526, 526, 538, 546, 552, 558, 560, 636, 666, 667, 672, 851, 854, 898, 903, 905, 907, 954, 961, 1002, 1040, 1081, 1113, 1127, 1155, 1186, 1245], "ζ = 1/2": [78, 79, 80, 87, 98, 99, 113, 115, 121, 137, 142, 154, 177, 183, 185, 201, 209, 209, 215, 218, 219, 226, 232, 238, 241, 241, 255, 294, 303, 320, 323, 324, 346, 360, 366, 367, 377, 394, 448, 452, 471, 487, 491, 509, 518, 526, 529, 535, 547, 548, 557, 561, 655, 657, 667, 669, 852, 854, 899, 902, 904, 905, 952, 961, 1012, 1042, 1086, 1111, 1133, 1163, 1194, 1204]}, "(0, ζ, 0)": {"ζ = 0": [0, 0, 0, 51, 80, 106, 121, 127, 141, 143, 153, 158, 169, 176, 184, 195, 196, 198, 208, 219, 224, 232, 239, 242, 247, 261, 262, 285, 323, 327, 332, 338, 359, 359, 361, 372, 382, 401, 451, 460, 468, 474, 486, 508, 514, 525, 542, 545, 555, 556, 566, 571, 630, 633, 663, 668, 854, 864, 900, 906, 908, 958, 959, 991, 993, 996, 1073, 1082, 1124, 1149, 1186, 1274], "ζ = 1/4*": [31, 42, 48, 83, 95, 111, 123, 126, 139, 144, 158, 161, 172, 176, 183, 187, 188, 208, 212, 221, 226, 235, 239, 239, 253, 266, 280, 283, 318, 318, 329, 338, 352, 353, 355, 377, 400, 403, 459, 461, 467, 479, 487, 499, 506, 524, 538, 545, 556, 560, 563, 572, 632, 636, 659, 661, 862, 873, 903, 908, 914, 953, 971, 992, 994, 996, 1075, 1082, 1128, 1147, 1188, 1246], "ζ = 1/2": [56, 56, 84, 84, 100, 100, 124, 124, 145, 145, 164, 164, 170, 170, 183, 183, 209, 209, 212, 212, 232, 232, 238, 238, 269, 269, 300, 300, 313, 313, 331, 331, 347, 347, 353, 353, 410, 410, 460, 460, 478, 478, 484, 484, 519, 519, 533, 533, 563, 563, 568, 568, 637, 637, 655, 655, 874, 874, 906, 906, 936, 936, 990, 990, 994, 994, 1078, 1078, 1138, 1138, 1205, 1205]}, "(0, 0, ζ)": {"ζ = 0": [0, 0, 0, 51, 80, 106, 119, 134, 141, 143, 153, 163, 165, 176, 184, 190, 195, 198, 200, 219, 224, 232, 239, 239, 242, 261, 271, 288, 319, 323, 338, 340, 358, 359, 361, 378, 382, 398, 450, 451, 460, 470, 486, 513, 516, 525, 529, 542, 545, 555, 557, 571, 630, 633, 668, 671, 851, 854, 897, 906, 907, 908, 959, 960, 996, 997, 1073, 1082, 1124, 1186, 1246, 1291], "ζ = 1/4*": [18, 27, 46, 53, 72, 105, 121, 125, 143, 146, 152, 161, 167, 171, 188, 189, 194, 199, 200, 216, 224, 232, 239, 240, 241, 258, 273, 287, 320, 323, 337, 338, 358, 361, 366, 377, 382, 398, 450, 451, 458, 471, 487, 514, 514, 525, 529, 545, 545, 555, 557, 571, 630, 632, 668, 672, 851, 854, 897, 906, 906, 908, 959, 960, 996, 997, 1073, 1082, 1126, 1186, 1248, 1293], "ζ = 1/2": [29, 44, 49, 55, 88, 97, 109, 122, 143, 147, 151, 162, 168, 168, 188, 192, 193, 198, 202, 215, 223, 232, 240, 240, 242, 252, 278, 285, 320, 323, 337, 337, 358, 362, 372, 376, 383, 398, 450, 451, 457, 472, 487, 512, 514, 524, 529, 545, 548, 555, 557, 570, 631, 631, 667, 672, 851, 854, 897, 906, 906, 908, 959, 960, 997, 997, 1074, 1081, 1127, 1185, 1249, 1295]}}, "density_of_states": {"bin_width_cm-1": 100, "percent_of_modes": [6, 16, 16, 13, 9, 12, 6, 0, 4, 8, 4, 5, 1]}, "mean_frequency_cm-1": 478, "mean_frequency_by_element_cm-1": {"V": 291, "Sb": 145, "P": 633, "O": 504}, "debye_temperature_of_the_mean_frequency_K": 917, "widest_gap_cm-1": 175, "branch_groups": [{"branches": 38, "range_cm-1": [0, 415], "kinetic_energy_percent": {"O": 61, "Sb": 15, "V": 13, "P": 10}}, {"branches": 14, "range_cm-1": [448, 574], "kinetic_energy_percent": {"O": 77, "P": 17}}, {"branches": 4, "range_cm-1": [630, 676], "kinetic_energy_percent": {"O": 77, "P": 20}}, {"branches": 2, "range_cm-1": [851, 876], "kinetic_energy_percent": {"O": 61, "P": 38}}, {"branches": 8, "range_cm-1": [896, 1042], "kinetic_energy_percent": {"O": 76, "P": 24}}, {"branches": 2, "range_cm-1": [1073, 1116], "kinetic_energy_percent": {"O": 71, "P": 28}}, {"branches": 4, "range_cm-1": [1124, 1295], "kinetic_energy_percent": {"O": 60, "P": 40}}], "zero_point_energy_meV_per_atom": 88.9, "vibrational_free_energy_meV_per_atom": {"50 K": 89, "100 K": 87, "200 K": 79, "298 K": 65, "600 K": -10, "1000 K": -161}, "vibrational_entropy_J_per_K_mol_atoms": {"50 K": 1.2, "100 K": 4.2, "200 K": 10.9, "298 K": 16.7, "600 K": 30.2, "1000 K": 41.9}, "isochoric_heat_capacity_J_per_K_mol_atoms": {"50 K": 2.5, "100 K": 6.7, "200 K": 12.8, "298 K": 16.5, "600 K": 21.7, "1000 K": 23.6}, "isochoric_specific_heat_at_298_K_J_per_g_K": 0.546, "mean_on_site_force_constant_N_per_m": {"V": 312, "Sb": 230, "P": 980, "O": 335}, "rms_displacement_along_one_axis_at_298_K_Å": null, "rms_displacement_along_one_axis_at_0_K_Å": null, "rms_displacement_by_axis_at_298_K_Å": null}, "ground_state": {"method": "r²SCAN+U", "program": "dft", "energy_above_hull_meV_per_atom": 79, "magnetic_order": "antiferromagnetic"}, "notes_on_the_results": {"notes": ["No mode is imaginary at the wavevectors that were calculated. Between them the interpolation dips to 8i cm⁻¹ in a few modes, which is probably its own error.", "The zone's boundary is listed only where a wave doubles the cell. The softest mode there has 37% of its kinetic energy on O, 30% on Sb, 18% on P and 14% on V, and moves the atoms mostly along a.", "The displacements are unsettled and may be far off, and the sums at 50 to 200 K are less sure than the rest, since they rest on the longest waves, which the interpolation makes too soft.", "The forces are those of its calculated antiferromagnetic order at 0 K."]}, "run_times": {"this_property": ["r²SCAN+U single point, 183 runs (spin-polarised): from 32 s (24 atoms, 96 k-points) to 5.4 min (48 atoms, 48 k-points) on 16 vCPUs, summing to 5.3 h.", "PBEsol+U single point, 4 runs (24 atoms, spin-polarised): from 18 s (24 k-points, light settings) to 50 s (36 k-points) on 4 vCPUs (Intel Xeon), summing to 2.0 min.", "PBEsol+U single point (24 atoms, 140 k-points, spin-polarised): 17 s on 16 vCPUs (AMD EPYC).", "PBEsol+U search for the lowest filling of the orbitals, 2 runs (24 atoms, 12 k-points, spin-polarised, light settings): 20 to 82 s each on 4 vCPUs (Intel Xeon).", "PBEsol+U relaxation (24 atoms, 36 k-points, spin-polarised, 8 steps): 24 s on 16 vCPUs (Intel Xeon).", "PBEsol+U single point with band energies, 3 runs (24 atoms, 140 k-points, spin-polarised): from 55 s (bands at 21 k-points) to 2.1 min (bands at 92 k-points) on 16 vCPUs (Intel Xeon), summing to 4.2 min.", "PBEsol+U DFPT permittivity and Born charges with their ground state (24 atoms, 48 k-points, further k-points of its own for the field's response, spin-polarised): 1.9 min on 16 vCPUs (Intel Xeon).", "phonopy, phonon spectrum and thermal properties from given force constants (24 atoms): 20 s on 4 vCPUs (Intel Xeon).", "phonopy, phonon density of states from given force constants (24 atoms): 5 s on 4 vCPUs (Intel Xeon).", "phonopy, phonon dispersion from given force constants (24 atoms): 2 s on 4 vCPUs (Intel Xeon).", "Together these used 87 vCPU-hours."]}}